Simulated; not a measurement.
{"formula": "Rb2AgU2S6", "space_group": "C2/m", "property": "refractive index and optical absorption", "method": {"name": "r²SCAN+rVV10 by independent particles, moved to HSE06's gap, without excitons, local fields, phonons or spin–orbit coupling", "program": "dft"}, "notes": ["Coordinates of k are in the reciprocal axes of the conventional cell.", "The remaining notes are on the crystal's structure and ground state.", "A partly filled 5f shell has several states in r²SCAN, and a calculation can end in one that is up to 0.1 eV per atom above the lowest, with another gap and another ranking of the magnetic orders.", "The ground state's moments on uranium are the spins alone, without the orbital moments that spin–orbit coupling brings. The real moments on uranium, and their order, may be quite different, or they may vanish.", "r²SCAN puts the filled 5f levels of uranium too high and the empty ones too low, so the real gap may be much wider than r²SCAN's.", "With spin–orbit coupling a gap in r²SCAN+rVV10 is usually too narrow, so it needn't be nearer the real one than the gap without.", "r²SCAN+rVV10 can choose the wrong magnetic order, or give one to a crystal that really has none."], "caution": "Some of these results are doubtful; see the notes after them.", "structure": {"cell": {"a": 6.804, "b": 12.046, "c": 7.993, "beta": 104.84}, "sites": [["Rb", "4g", 0, 0.1543, 0], ["Ag", "2c", 0, 0, 0.5], ["U", "4h", 0, 0.3349, 0.5], ["S", "4i", 0.2918, 0, 0.3119], ["S", "8j", 0.2356, 0.1807, 0.6914]], "relaxed_in": "r²SCAN+rVV10", "starting_structure": "a calculated one from the Alexandria database"}, "values": {"refractive_index_at_589_nm": null, "onset_of_direct_absorption_at_1_per_μm_eV": null}, "ground_state": {"method": "r²SCAN+rVV10", "program": "dft", "energy_above_hull_meV_per_atom": 42, "magnetic_order": "ferromagnetic", "kind_of_order_is_decided_in_this_method": false}, "notes_on_the_results": {"notes": ["The unshifted direct gap is under 0.15 eV. The dipoles grow as one over that gap, and a shift doesn't shrink them, so the absorption near the edge can be far too high. So none of the figures in these notes is given as a value.", "Optical spectrum by independent particles, in the DFT code with r²SCAN+rVV10, without excitons, local fields, phonons or spin–orbit coupling. Every transition is moved up by 0.39 eV, which makes the least direct gap 0.53 eV, as in HSE06. That is also its band gap.", "The transition across r²SCAN+rVV10's least direct gap, at the zone-boundary point k = (0.5, 0.5, 0), is weak: its Kane energy 2|p|²/m is 0.22 eV, as a mean over polarisations. No transition at that point up to 3.0 eV higher has a mean Kane energy of 1 eV. But absorption is strong just above that gap, from transitions at other k-points, so this one doesn't describe the edge, which is given no Kane energy.", "Averaged over polarisations, absorption reaches 1 per μm (10⁴ cm⁻¹) at 0.53 eV, which is at the band gap of 0.53 eV, and 10 per μm at 0.59 eV. At 589 nm (2.10 eV) it is 10 per μm.", "Some polarisation reaches 1 per μm at 0.53 eV, and at 1.71 eV all of them do, a spread of 1.17 eV. The first polarisation lies at 41° from a and the last nearly perpendicular to the ab plane, 89° apart.", "Up to 8 eV, the mean ε₂, smoothed by 0.1 eV, has 5 peaks, of which the lowest in energy and the most prominent are 8.6 at 0.7 eV, 1.9 at 1.7 eV, 3.6 at 2.9 eV and 5.2 at 5.4 eV.", "With the ions held, the mean permittivity is 9.32 in the static limit, for a long-wave index of 3.05 and a birefringence of 1.723. At 589 nm the mean refractive index is 2.39 (2.21 nearly perpendicular to the bc plane, 2.32 at 6° from c and 2.67 nearly perpendicular to the ac plane), with a birefringence of 0.455. That photon's energy lies above the direct gap, so the index there is the real part of a complex one, and can change fast with the wavelength. The mean index rises by 0.2152 from 656 to 486 nm, for an Abbe number of 6.4, which doesn't count, since the crystal absorbs at or near those wavelengths.", "Sunlight (AM1.5G) offers 65.7 mA/cm² above the band gap of 0.53 eV, of which a film 500 nm thick on a mirror, with no reflection at its front, absorbs 60.4. With only the radiative loss of a perfect absorber with that gap, the film's efficiency would be 15.0%.", "The shift exceeds the gap that it corrects, so the strength of the absorption near the edge is uncertain. In a magnet one shift for all transitions is crude, and those within an ion's own shell, which colour many such crystals, are missing. Its magnetic order, with its orbitals, has less symmetry than the given structure, and so adds to any difference between polarisations. Domains, or warmth, would average that part out. With uranium, spin–orbit coupling could lower the edge by anything from almost nothing to about 1.2 eV, and no value from this spectrum is corrected for that. If p, d or f levels of uranium form a band edge, spin–orbit coupling mixes them, which can brighten a weak or forbidden transition, though not one that parity forbids, and can shrink the spread between polarisations. r²SCAN+rVV10 misplaces the f levels of uranium, so the transitions from or to them are unreliable.", "The remaining notes are on the crystal's structure and ground state.", "The magnetic order is undecided, since an order that lay near or below parallel spins in rougher runs has no final run on this structure.", "A distortion to a lower symmetry shifts atoms by up to 0.01 Å, which is averaged out in the structure that is given."], "on_the_method": {"known_error": "Our tests don't cover a spectrum that fails its checks."}}, "run_times": {"this_property": ["HSE06 single point with band energies, 3 runs (11 atoms, 3×3×3 k-mesh, spin-polarised): from 7.9 min to 11 min (both of those: bands at 9 k-points) on 16 vCPUs (Intel Xeon), summing to 28 min.", "PBEsol+U single point, 2 runs (11 atoms, 12 k-points, spin-polarised): 21 s to 3.0 min each on 4 vCPUs (Intel Xeon).", "PBEsol+U search for the lowest filling of the orbitals (11 atoms, 12 k-points, spin-polarised, light settings): 6.1 min on 4 vCPUs (Intel Xeon).", "r²SCAN+rVV10 single point with independent-particle optics, 2 runs (11 atoms, 140 k-points, spin-polarised): 3.0 min (1 k-point for the optics, 39 empty bands) and 19 min (81 empty bands, k·p interpolation between the k-points) on 16 vCPUs (Intel Xeon).", "Together these used 14 vCPU-hours."]}}